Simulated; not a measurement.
{"formula": "Ta4ZnSi", "space_group": "P4/mcc", "property": "orbital make-up of the electronic states", "method": {"name": "r²SCAN, with Löwdin's projections of the states", "program": "our DFT code", "known_error": "In our tests on 61 crystals, our DFT code and VASP agreed within 0.05 eV on a centre and 1 point on a share nine times in ten, but another choice of orbitals often changes a share by 10 to 60% of itself, and typically moves a centre by 0.1 eV, or by 0.3 for an early metal's d and 0.7 for a metal's p."}, "notes": ["Our DFT code projects the states on free atoms' orbitals, made orthogonal by Löwdin's method, and our own script averages over energy, so counts and shares are approximate.", "A shell's centre is the mean energy of the middle 80% of its filled states, over all its element's atoms, and its marks are the means around their 10% and 90% points. Its count includes its share of the bonds, so a formally empty shell has one too.", "In our tests against measurement (in arXiv:1505.05245 and arXiv:2007.11150), r²SCAN put the d states of Zn and Cd 1.6 to 3.2 eV too high.", "Energies are from the Fermi level, and states are counted down to −17 eV. A shell may have gaps between its marks, so its centre is a mean and needn't be a level. Weight in a distant band can pull a mark far out, and the centre too.", "Densities of states are of both spins, and are converged to about 5%, except beside narrow peaks and in dips. Those at the Fermi level are averaged over about 0.1 eV, so beside a steep edge they take in its tail.", "The rest of the states lies in shells that aren't named, such as most elements' outer s, or in no orbital, as between the atoms. Most metals' empty p shells aren't projected on, so their neighbours' counts and shares take in part of that weight.", "These states are calculated without spin–orbit coupling, which would split Ta 5d."], "values": {"filled_shells": {"Ta 5d": {"electrons_per_atom": 4.2, "centre_eV": -2.19, "lower_mark_eV": -5.4, "upper_mark_eV": -0.6}, "Zn 3d": {"electrons_per_atom": 9.9, "centre_eV": -7.45, "lower_mark_eV": -7.8, "upper_mark_eV": -7.0}, "Si 3p": {"electrons_per_atom": 3.0, "centre_eV": -4.36, "lower_mark_eV": -8.1, "upper_mark_eV": -1.8}}, "states_at_the_fermi_level_per_eV_per_atom": 0.56, "mean_states_per_eV_per_atom_in_ranges_from_the_fermi_level": {"−1.5 to 0 eV": 0.75, "−0.3 to 0 eV": 0.57, "0 to 0.3 eV": 0.6, "0 to 1.5 eV": 0.53}, "shares_at_the_fermi_level_percent": {"Ta 5d": 84, "Si 3p": 3, "Zn 3d": 1, "the rest": 13}, "states_at_the_fermi_level_per_eV_per_atom_of_its_element": {"Ta 5d": 0.7, "Zn 3d": 0.023, "Si 3p": 0.089}}, "structure": {"cell": {"a": 6.215, "c": 5.041}, "sites": [["Ta", "8m", 0.1625, 0.3449, 0], ["Zn", "2a", 0, 0, 0.25], ["Si", "2c", 0.5, 0.5, 0.25]], "relaxed_in": "r²SCAN", "starting_structure": "a calculated one from the Alexandria database"}, "ground_state": {"method": "r²SCAN", "program": "our DFT code", "energy_above_hull_meV_per_atom": 30, "magnetic_order": "none"}, "notes_on_the_results": {"notes": ["Within 1.5 eV of the Fermi level the density of states, per eV and atom and averaged over about 0.1 eV, is highest (1.12) at −1.35 eV. It stays above half of that from −2.58 to −0.58 eV, which reaches beyond those 1.5 eV. Within 1.5 eV of the Fermi level it is lowest (0.37) at +1.15 eV.", "The remaining notes are on the crystal's structure and ground state.", "Another structure of this formula, one built by analogy with a form of Ta₄NiSi, in space group I422, lies 18 meV per atom below the crystal."]}, "run_times": {"this_property": ["Our DFT code, r²SCAN single point with density of states (12 atoms, 252 k-points, 1,573-point k-mesh for the density of states): 16 s on 16 vCPUs (AMD EPYC)."]}}